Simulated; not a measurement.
{"formula": "Cs2Zn3Te4", "space_group": "Ibam", "property": "orbital make-up of the electronic states", "method": {"name": "r²SCAN+rVV10, with Löwdin's projections of the states", "program": "our DFT code", "known_error": "In our tests on 61 crystals, our DFT code and VASP agreed within 0.05 eV on a centre and 1 point on a share nine times in ten, but another choice of orbitals often changes a share by 10 to 60% of itself, and typically moves a centre by 0.1 eV, or by 0.3 for an early metal's d and 0.7 for a metal's p."}, "notes": ["Our DFT code projects the states on free atoms' orbitals, made orthogonal by Löwdin's method, and our own script averages over energy, so counts and shares are approximate.", "A shell's centre is the mean energy of the middle 80% of its filled states, over all its element's atoms, and its marks are the means around their 10% and 90% points. Its count includes its share of the bonds, so a formally empty shell has one too.", "In our tests against measurement (in arXiv:1505.05245 and arXiv:2007.11150), r²SCAN put the d states of Zn and Cd 1.6 to 3.2 eV too high.", "Energies are from the valence-band top, and states are counted down to −17 eV. A shell may have gaps between its marks, so its centre is a mean and needn't be a level. Weight in a distant band can pull a mark far out, and the centre too.", "The shares of the highest filled and the lowest empty state are means over any states that are degenerate with them. Those within 0.3 eV can differ, since a flatter band nearby can outweigh that state.", "The empty d shell of Cs isn't projected on, so the other atoms' shares take in part of that weight.", "These states are calculated without spin–orbit coupling, which would split Cs 5p and Te 5p.", "The remaining notes are on the crystal's structure and ground state.", "The gap in r²SCAN+rVV10 is typically 20 to 30% too narrow, by our tests.", "With spin–orbit coupling a gap in r²SCAN+rVV10 is usually too narrow, so it needn't be nearer the real one than the gap without."], "caution": "Some of these results are doubtful; see the notes after them.", "structure": {"cell": {"a": 6.375, "b": 12.622, "c": 15.197}, "sites": [["Cs", "8j", 0.2313, 0.3779, 0], ["Zn", "4a", 0, 0, 0.25], ["Zn", "8g", 0, 0.2682, 0.25], ["Te", "16k", 0.2275, 0.1301, 0.1501]], "relaxed_in": "r²SCAN+rVV10", "starting_structure": "a calculated one from the Open Quantum Materials Database"}, "values": {"filled_shells": {"Cs 5p": {"electrons_per_atom": 6.0, "centre_eV": -8.53, "lower_mark_eV": -8.7, "upper_mark_eV": -8.4}, "Zn 3d": {"electrons_per_atom": 10.0, "centre_eV": -6.56, "lower_mark_eV": -6.7, "upper_mark_eV": -6.4}, "Te 5s": {"electrons_per_atom": 1.9, "centre_eV": -10.48, "lower_mark_eV": -11.1, "upper_mark_eV": -7.3}, "Te 5p": {"electrons_per_atom": 5.1, "centre_eV": -1.71, "lower_mark_eV": -4.3, "upper_mark_eV": -0.4}}, "shares_within_0.3_eV_of_the_valence_band_top_percent": {"Te 5p": 94, "Zn 3d": 3, "the rest": 3}, "shares_within_0.3_eV_of_the_conduction_band_bottom_percent": {"Te 5p": 28, "Te 5s": 1, "the rest": 72}, "shares_of_the_highest_filled_state_percent": {"Te 5p": 95, "Zn 3d": 3, "the rest": 2}, "shares_of_the_lowest_empty_state_percent": {"Te 5p": 25, "the rest": 75}}, "ground_state": {"method": "r²SCAN+rVV10", "program": "our DFT code", "energy_above_hull_meV_per_atom": 0, "magnetic_order": "none"}, "notes_on_the_results": {"notes": ["The highest energy at which Cs 5p holds most of the states is −8.29 eV, and the next band begins 1.45 eV above that.", "The rest of the states lies in shells that aren't named, such as most elements' outer s, or in no orbital, as between the atoms. At the conduction-band bottom it is so large that the named shells are a poor description. Most metals' empty p shells aren't projected on, so their neighbours' counts and shares take in part of that weight."]}, "run_times": {"this_property": ["Our DFT code, r²SCAN+rVV10 single point with density of states (18 atoms, 5×5×5 k-mesh, 10×10×10 k-mesh for the density of states): 2.5 min on 16 vCPUs (Intel Xeon)."]}}